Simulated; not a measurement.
{"material": "amorphous Si₀.₇Zr₀.₃O₁.₄₅N₀.₃₆ on InP", "family": "amorphous insulators on silicon, germanium and other cubic channels", "design": {"channel": "InP", "host": "Si", "guest": "Zr", "share": 0.3, "nitrogen": 0.2}, "what": "one cell of amorphous Si₀.₇Zr₀.₃O₁.₄₅N₀.₃₆", "formula": "Zr12N14O59Si28", "method": "Quenched from the melt with the learned potential PET-MAD, which also gave the vibrations, and relaxed with its cell in r²SCAN (our DFT code). The gap with vibrations is from one snapshot, so its difference from the gap at rest is noisy. A gap is at Γ. It passes over one filled level for every 20 anions, and up to as many empty ones that are spread over fewer than ten atoms. The optical permittivity is from r²SCAN in VASP.", "check_against_measurements": {"summary": "This method failed its check, against internal photoemission from one group on 12 channels and photoemission from seven groups on silicon. Between channels, a change in the insulator's conduction edge over the channel's valence edge was 0.68 eV off (root mean square), where 0.5 was allowed and predicting no change gives 0.70. A change of insulator was 0.69 eV off for electrons, against 0.64, and 0.87 for holes, against 0.92. Without silica, both were about twice as far off as predicting no change. Against internal photoemission, the conduction edges of insulators other than silica lay 0.5 eV too low on silicon, on average, and 0.5 eV too high on germanium. Barriers for holes were 0.7 eV too high on average, and Al₂O₃'s and HfO₂'s on silicon 0.9 to 2.3 eV too high. Nine of the alloy channels weren't compared, SiGe among them. The channel's gap, which the barrier for electrons subtracts, is unchecked, as are the density, the permittivity and the bonds.", "properties": {}}, "caveats": ["By our own rule, a cell is partly crystallised if its cations' strongest Bragg peak is over half a perfect crystal's. Glassy ones have 0.15 to 0.4 of it, and some lie between.", "The hybrid's gaps of these glasses can miss those of real films by about 2 eV either way. Silica's is 9.9 eV against a measured 8.9 (Afanas'ev and Stesmans, 2000)."], "quench_ps": 13.8, "partly_crystallised": false, "density_g_cm3": 3.177, "optical_permittivity_zz": 3.098, "gap_ev": {"r2scan": 4.037, "hse06": 4.928, "dielectric_dependent_pbe0": 6.362, "dielectric_dependent_pbe0_with_vibrations": 6.081}, "cations": {"Si": {"anions_around": 4.0, "median_bond_angstrom": 1.639}, "Zr": {"anions_around": 6.0, "median_bond_angstrom": 2.163}}, "largest_force_left_ev_angstrom": 0.043, "structure_from_learned_potential": {"lattice_angstrom": [[11.684, 0.0, 0.0], [0.0, 11.684, 0.0], [0.0, 0.0, 11.684]], "sites_fractional": [["O", 0.8064, 0.8686, 0.6248], ["Si", 0.1448, 0.174, 0.6878], ["Si", 0.7299, 0.7893, 0.3047], ["O", 0.0221, 0.6213, 0.1516], ["O", 0.4027, 0.1076, 0.942], ["O", 0.3019, 0.0294, 0.5312], ["Zr", 0.3702, 0.8211, 0.8249], ["Zr", 0.1048, 0.9571, 0.7813], ["O", 0.4276, 0.5676, 0.2442], ["Si", 0.222, 0.7097, 0.6379], ["O", 0.4926, 0.9067, 0.475], ["O", 0.2041, 0.8187, 0.7221], ["Zr", 0.0692, 0.4695, 0.0495], ["Zr", 0.9128, 0.1681, 0.8844], ["Si", 0.109, 0.8125, 0.4252], ["O", 0.8766, 0.5219, 0.0448], ["N", 0.5856, 0.7687, 0.327], ["N", 0.4361, 0.6688, 0.0284], ["O", 0.3932, 0.2801, 0.5994], ["O", 0.5016, 0.8849, 0.9036], ["O", 0.5435, 0.5257, 0.4352], ["O", 0.086, 0.0547, 0.6349], ["Zr", 0.7894, 0.5168, 0.89], ["N", 0.2628, 0.1717, 0.345], ["O", 0.6128, 0.1201, 0.3672], ["N", 0.5368, 0.2682, 0.77], ["N", 0.2478, 0.7133, 0.1403], ["O", 0.9924, 0.8458, 0.4944], ["Zr", 0.146, 0.0888, 0.436], ["Si", 0.4193, 0.9834, 0.5774], ["O", 0.0614, 0.3449, 0.1555], ["O", 0.4682, 0.2962, 0.3719], ["O", 0.3543, 0.6692, 0.6553], ["Zr", 0.3151, 0.3038, 0.4513], ["Si", 0.8771, 0.522, 0.5973], ["O", 0.8985, 0.3637, 0.8631], ["O", 0.1735, 0.2364, 0.5641], ["Si", 0.4184, 0.5544, 0.3791], ["Si", 0.2949, 0.629, 0.0324], ["O", 0.0688, 0.8555, 0.1389], ["Si", 0.1127, 0.7353, 0.1853], ["Si", 0.6285, 0.9213, 0.9395], ["Zr", 0.3013, 0.0615, 0.2093], ["O", 0.7203, 0.9229, 0.2651], ["O", 0.0245, 0.0406, 0.9214], ["O", 0.1646, 0.9284, 0.3771], ["O", 0.7189, 0.9193, 0.8326], ["Si", 0.8741, 0.7846, 0.5357], ["O", 0.7438, 0.1832, 0.8836], ["O", 0.8948, 0.2962, 0.2921], ["Si", 0.5183, 0.608, 0.9287], ["Si", 0.5318, 0.4162, 0.7884], ["N", 0.4061, 0.9125, 0.232], ["N", 0.953, 0.854, 0.7932], ["O", 0.4643, 0.4822, 0.8908], ["Si", 0.01, 0.3895, 0.7793], ["Si", 0.8218, 0.401, 0.3445], ["O", 0.936, 0.1884, 0.0719], ["Si", 0.8766, 0.6027, 0.1643], ["Si", 0.8079, 0.8285, 0.0803], ["N", 0.2094, 0.0809, 0.064], ["Si", 0.6327, 0.2579, 0.8833], ["O", 0.1897, 0.7399, 0.5111], ["O", 0.2551, 0.9323, 0.8967], ["O", 0.6096, 0.2722, 0.5432], ["O", 0.8795, 0.6291, 0.8077], ["O", 0.0386, 0.253, 0.7518], ["O", 0.5583, 0.7102, 0.5755], ["N", 0.1016, 0.4605, 0.8658], ["O", 0.6877, 0.3476, 0.3559], ["O", 0.3164, 0.4747, 0.4266], ["Si", 0.5933, 0.2503, 0.3957], ["Si", 0.2674, 0.0738, 0.9303], ["N", 0.5293, 0.4956, 0.6703], ["O", 0.6606, 0.3964, 0.8606], ["O", 0.5108, 0.0836, 0.6152], ["O", 0.4157, 0.8968, 0.6845], ["O", 0.7926, 0.766, 0.4256], ["Si", 0.9426, 0.7358, 0.87], ["O", 0.8669, 0.9506, 0.0847], ["Si", 0.9846, 0.234, 0.2012], ["Si", 0.5079, 0.2187, 0.6373], ["O", 0.1487, 0.6083, 0.6966], ["Si", 0.5137, 0.7655, 0.4538], ["N", 0.8291, 0.455, 0.478], ["Si", 0.505, 0.1283, 0.033], ["O", 0.0893, 0.7249, 0.3216], ["O", 0.2695, 0.6454, 0.8888], ["N", 0.8064, 0.7278, 0.1925], ["O", 0.9083, 0.6566, 0.579], ["Si", 0.8337, 0.928, 0.7506], ["O", 0.2312, 0.5073, 0.0566], ["O", 0.8367, 0.5101, 0.2586], ["Zr", 0.5579, 0.9704, 0.2982], ["O", 0.7592, 0.5057, 0.6738], ["O", 0.8742, 0.7478, 0.9884], ["O", 0.9799, 0.4525, 0.6605], ["N", 0.0428, 0.1153, 0.2627], ["Zr", 0.6536, 0.4505, 0.536], ["O", 0.4638, 0.1215, 0.1647], ["N", 0.2139, 0.1219, 0.8019], ["Si", 0.4889, 0.6339, 0.6707], ["O", 0.6747, 0.8345, 0.0375], ["O", 0.3978, 0.6951, 0.4146], ["Si", 0.1477, 0.5939, 0.8338], ["O", 0.8753, 0.0603, 0.7515], ["O", 0.6538, 0.6003, 0.9487], ["O", 0.6099, 0.0406, 0.0086], ["Zr", 0.4233, 0.7381, 0.2013], ["O", 0.5618, 0.2519, 0.0015], ["O", 0.067, 0.6833, 0.9056], ["Zr", 0.029, 0.0199, 0.1057], ["O", 0.505, 0.6825, 0.8036]]}, "structure_after_r2scan": {"lattice_angstrom": [[11.868, 0.095, 0.08], [0.095, 11.682, 0.141], [0.08, 0.141, 11.392]], "sites_fractional": [["O", 0.8141, 0.8781, 0.6204], ["Si", 0.1466, 0.1749, 0.6905], ["Si", 0.7282, 0.7929, 0.3011], ["O", 0.0208, 0.6207, 0.1543], ["O", 0.3986, 0.1095, 0.9502], ["O", 0.3037, 0.0305, 0.5317], ["Zr", 0.3728, 0.8166, 0.8371], ["Zr", 0.1124, 0.9549, 0.7866], ["O", 0.432, 0.563, 0.2374], ["Si", 0.2289, 0.7135, 0.6367], ["O", 0.4902, 0.9058, 0.4724], ["O", 0.2109, 0.8143, 0.7311], ["Zr", 0.068, 0.4693, 0.05], ["Zr", 0.9121, 0.1702, 0.8852], ["Si", 0.1155, 0.8225, 0.4195], ["O", 0.8803, 0.5278, 0.0374], ["N", 0.5878, 0.769, 0.3225], ["N", 0.4283, 0.6732, 0.0193], ["O", 0.3924, 0.276, 0.6063], ["O", 0.5076, 0.8841, 0.8982], ["O", 0.5433, 0.5196, 0.4351], ["O", 0.0885, 0.0574, 0.6375], ["Zr", 0.7867, 0.5181, 0.881], ["N", 0.2558, 0.1758, 0.3441], ["O", 0.6152, 0.1161, 0.3686], ["N", 0.5395, 0.263, 0.7781], ["N", 0.2437, 0.7117, 0.1353], ["O", 0.997, 0.8514, 0.4877], ["Zr", 0.1395, 0.0964, 0.437], ["Si", 0.4182, 0.9799, 0.5795], ["O", 0.0593, 0.3448, 0.1613], ["O", 0.4692, 0.2899, 0.372], ["O", 0.3547, 0.6582, 0.6462], ["Zr", 0.3176, 0.3009, 0.4522], ["Si", 0.8738, 0.5265, 0.5947], ["O", 0.8973, 0.3651, 0.8603], ["O", 0.1743, 0.2401, 0.5643], ["Si", 0.4215, 0.5499, 0.3762], ["Si", 0.2916, 0.6231, 0.0299], ["O", 0.0625, 0.8529, 0.1364], ["Si", 0.1103, 0.7324, 0.1831], ["Si", 0.6306, 0.9225, 0.9349], ["Zr", 0.2948, 0.0497, 0.2205], ["O", 0.7158, 0.9261, 0.2543], ["O", 0.0263, 0.0434, 0.9229], ["O", 0.1691, 0.9386, 0.3622], ["O", 0.7227, 0.928, 0.8275], ["Si", 0.8784, 0.7922, 0.5301], ["O", 0.7461, 0.1817, 0.8997], ["O", 0.889, 0.2967, 0.2945], ["Si", 0.5178, 0.6046, 0.929], ["Si", 0.5329, 0.4106, 0.796], ["N", 0.4049, 0.9057, 0.234], ["N", 0.9587, 0.8609, 0.7897], ["O", 0.4658, 0.4778, 0.8998], ["Si", 0.0096, 0.3907, 0.7768], ["Si", 0.8158, 0.4025, 0.3431], ["O", 0.9375, 0.1918, 0.0742], ["Si", 0.8761, 0.6063, 0.1589], ["Si", 0.811, 0.8354, 0.0779], ["N", 0.2061, 0.0756, 0.073], ["Si", 0.6342, 0.2537, 0.8939], ["O", 0.2021, 0.7624, 0.5102], ["O", 0.259, 0.9311, 0.9054], ["O", 0.6071, 0.2663, 0.5475], ["O", 0.8773, 0.6374, 0.805], ["O", 0.0409, 0.254, 0.7537], ["O", 0.5579, 0.7058, 0.5713], ["N", 0.1006, 0.4588, 0.8621], ["O", 0.6859, 0.346, 0.3583], ["O", 0.3197, 0.473, 0.4264], ["Si", 0.5938, 0.2461, 0.3976], ["Si", 0.2672, 0.0726, 0.9365], ["N", 0.531, 0.491, 0.6738], ["O", 0.6605, 0.3919, 0.8674], ["O", 0.507, 0.0777, 0.6226], ["O", 0.413, 0.8859, 0.6847], ["O", 0.7934, 0.7792, 0.4232], ["Si", 0.9452, 0.7385, 0.8659], ["O", 0.8659, 0.9586, 0.08], ["Si", 0.9807, 0.2354, 0.2054], ["Si", 0.5059, 0.213, 0.6445], ["O", 0.1486, 0.612, 0.6866], ["Si", 0.513, 0.7651, 0.4486], ["N", 0.8231, 0.4564, 0.4784], ["Si", 0.5005, 0.1253, 0.0402], ["O", 0.0967, 0.7262, 0.3245], ["O", 0.2671, 0.6367, 0.8835], ["N", 0.8092, 0.7318, 0.1916], ["O", 0.9062, 0.6602, 0.5718], ["Si", 0.8396, 0.9366, 0.7471], ["O", 0.228, 0.5033, 0.0597], ["O", 0.8301, 0.5111, 0.2528], ["Zr", 0.5568, 0.9729, 0.2915], ["O", 0.7605, 0.5081, 0.6799], ["O", 0.8829, 0.7545, 0.9895], ["O", 0.9785, 0.4552, 0.6547], ["N", 0.0355, 0.1158, 0.2713], ["Zr", 0.6521, 0.4451, 0.5388], ["O", 0.4618, 0.1109, 0.1762], ["N", 0.2166, 0.1195, 0.8043], ["Si", 0.4871, 0.6288, 0.6676], ["O", 0.681, 0.8343, 0.0324], ["O", 0.4012, 0.6929, 0.4071], ["Si", 0.1467, 0.5916, 0.8272], ["O", 0.8744, 0.0701, 0.7486], ["O", 0.6515, 0.5983, 0.9487], ["O", 0.6031, 0.0369, 0.01], ["Zr", 0.4158, 0.7368, 0.199], ["O", 0.5591, 0.2483, 0.0137], ["O", 0.0668, 0.6804, 0.9012], ["Zr", 0.0265, 0.0201, 0.1104], ["O", 0.503, 0.6785, 0.8003]]}, "run_times": ["r²SCAN and HSE06 on the channel's crystal in our DFT code (8 atoms): 28 s on 16 vCPUs (AMD EPYC).", "melt, quench and vibrations of the glass with PET-MAD, 6 runs (113 atoms): 938 to 1,040 s each on 4 vCPUs (Intel Xeon).", "r²SCAN relaxation of the glass in our DFT code, 6 runs (113 atoms): 189 to 367 s each on 16 vCPUs (AMD EPYC).", "levels of the glass in our DFT code, once with HSE06 and twice with dielectric-dependent PBE0, 6 runs (113 atoms): 261 to 456 s each on 16 vCPUs (AMD EPYC, Intel Xeon).", "melt and quench of the insulator on the channel with PET-MAD, 10 runs (257 atoms): 576 to 1,178 s each on 16 vCPUs (AMD EPYC, Intel Xeon).", "r²SCAN relaxation of the stack in our DFT code, 10 runs (257 atoms): 259 to 619 s each on 16 vCPUs (AMD EPYC, Intel Xeon)."]}